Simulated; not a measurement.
{"formula": "BaCu2Si2O7", "space_group": "Pnma", "property": "band gap", "method": {"name": "HSE06, without phonons or spin–orbit coupling", "program": "dft", "known_error": "In our tests on nine magnetic oxides of copper, HSE06's gap was always wider than the measured one, by 1.4 eV on average."}, "notes": ["Excitations within a partly filled d shell can absorb light far below this gap.", "Coordinates of k are in the reciprocal axes of the conventional cell.", "The remaining notes are on the crystal's structure and ground state.", "r²SCAN can choose the wrong magnetic order, or give one to a crystal that really has none."], "values": {"band_gap_eV": 4.23, "gap_type": "direct", "valence_top_at": "Γ", "conduction_bottom_at": "Γ", "least_direct_gap_eV": 4.23, "sizes_of_the_largest_moments_within_atomic_spheres_μB": {"Cu": 0.74}}, "measured": ["Measured: ordered moment 0.15 μB (for Cu, at 1.5 K, by neutron diffraction, on a single crystal).", "Measured: ordered moment 0.15 μB (orthorhombic, single crystal, for Cu, 1.5 K, neutron diffraction)."], "structure": {"cell": {"a": 6.854, "b": 13.145, "c": 6.939}, "sites": [["Ba", "4c", 0.0109, 0.25, 0.0393], ["Cu", "8d", 0.2241, 0.5037, 0.7882], ["Si", "8d", 0.0001, 0.6341, 0.4774], ["O", "4c", 0.4044, 0.25, 0.9895], ["O", "8d", 0.0729, 0.1162, 0.7412], ["O", "8d", 0.1696, 0.1332, 0.3596], ["O", "8d", 0.1818, 0.5576, 0.5295]], "relaxed_in": "r²SCAN", "starting_structure": "a measured one from the Crystallography Open Database"}, "ground_state": {"method": "r²SCAN", "program": "dft", "energy_above_hull_meV_per_atom": 6, "band_gap_eV": 1.81, "magnetic_order": "antiferromagnetic"}, "notes_on_the_results": {"notes": ["The conduction bands are as low at the zone-boundary point k = (0, 0.5, 0.5), to within 0.01 eV."]}, "run_times": {"this_property": ["HSE06 single point with band energies (48 atoms, 18 k-points, bands at 4 k-points, spin-polarised): 12 min on 32 vCPUs (Intel Xeon)."]}}